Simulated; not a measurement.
{"formula": "NaYGeCl6", "space_group": "P-31c", "property": "relaxed structure and formation energy", "method": {"name": "r²SCAN+rVV10", "program": "dft"}, "notes": ["A learned potential took the relaxation's first steps, and DFT finished it. No distortion of lower symmetry was looked for, except any that an order of spins or orbitals brings, so the crystal may be unstable against one.", "The hull is built from a list of measured and predicted phases of these elements, in the same method. Most of those were relaxed by a learned potential and then loosely by DFT, which in a few left the potential's cell as it was.", "In our tests the cohesive energies of 22 transition metals missed by 0.4 eV per atom on average, and a compound carries its elements' errors in proportion.", "Our list of phases has no other structure of this formula, so none was compared.", "The gap of a halide in r²SCAN+rVV10 is typically 25 to 35% too narrow, by our tests."], "structure": {"cell": {"a": 6.764, "c": 11.989}, "sites": [["Na", "2b", 0, 0, 0], ["Y", "2c", "1/3", "2/3", 0.25], ["Ge", "2d", "2/3", "1/3", 0.25], ["Cl", "12i", 0.0025, 0.3502, 0.1274]], "relaxed_in": "r²SCAN+rVV10", "before_relaxation": {"source": "a calculated one from the Alexandria database", "space_group": "P-31c", "cell": {"a": 6.871, "c": 12.564}, "sites": [["Na", "2b", 0, 0, 0], ["Y", "2c", "1/3", "2/3", 0.25], ["Ge", "2d", "2/3", "1/3", 0.25], ["Cl", "12i", 0.0037, 0.3548, 0.1318]]}}, "values": {"formation_energy_eV_per_atom": -1.977, "energy_above_hull_meV_per_atom": 25, "cohesive_energy_eV_per_atom": 3.91, "band_gap_eV": 4.53, "gap_is_direct": false, "least_direct_gap_eV": 4.56, "density_g_per_cm3": 2.78, "volume_Å3_per_atom": 26.39, "magnetic_order": "none", "dimensions_of_bonding": 3, "is_polar": false, "nearest_neighbours_Å": {"Y–Cl": 2.64, "Ge–Cl": 2.66, "Na–Cl": 2.81}, "neighbours": {"Na": "6 Cl at 2.81 Å [NaCl₆ octahedron, angles 87 to 93°]", "Y": "6 Cl at 2.64 Å [YCl₆ octahedron, angles 85 to 92°]", "Ge": "6 Cl at 2.66 Å [GeCl₆ octahedron, angles 85 to 92°]", "Cl": "1 Y at 2.64 Å, 1 Ge at 2.66 Å and 1 Na at 2.81 Å"}, "shortest_distances_of_other_pairs_Å": {"Y–Ge": 3.91}, "lowest_mixture_of_other_formulas": [{"formula": "NaYCl4", "space_group": "P-1", "share_of_atoms": 0.667, "formation_energy_eV_per_atom": -2.521, "structure_is_from": "the Materials Project"}, {"formula": "GeCl4", "space_group": "P2_1/c", "share_of_atoms": 0.278, "formation_energy_eV_per_atom": -1.155, "structure_is_from": "the Materials Project"}, {"formula": "Ge", "share_of_atoms": 0.056}], "energy_above_that_mixture_meV_per_atom": 25}, "notes_on_the_results": {"notes": ["Through its 6 Cl, Na shares corners with 6 Y and 6 Ge. Through its 6 Cl, Y shares edges with 3 Ge, and corners with 6 Na. Through its 6 Cl, Ge shares edges with 3 Y, and corners with 6 Na.", "The formation energy is relative to bcc Na, hcp Y (ferromagnetic in r²SCAN+rVV10, unlike the real metal; the moments lower that metal by about 40 meV per Y atom), diamond Ge and Cl₂ molecules.", "No moments survive from a start with parallel spins.", "The band gap is indirect, from a point near k = (0.33, −0.17, 0.18) to a point near k = (0, 0, 0.33). The least direct gap lies at a point near k = (0.38, −0.07, 0.25). Here k is in the reciprocal axes of the conventional cell."], "on_the_method": {"known_error": "On compounds with a large volume per atom in our tests, it missed measured formation enthalpies by 0.06 eV per atom and volumes by 1.7% on average. Its competing phases and elements may have used any of our builds. Put on one zero, their energies agreed within 0.13 meV per atom in nine of ten, but about one magnetic run in fifty ended in another state."}}, "run_times": {"relaxation_and_ground_state": ["The learned potential PET-MAD, first guess at the structure, which DFT may not use (18 atoms): 12 s on 4 vCPUs (Intel Xeon).", "r²SCAN+rVV10 single point (18 atoms, 32 k-points, spin-polarised): 22 s on 4 vCPUs (Intel Xeon).", "r²SCAN+rVV10 single point (18 atoms, 96 k-points): 4 s on 16 vCPUs (AMD EPYC).", "r²SCAN+rVV10 relaxation (18 atoms, 32 k-points, 7 steps): 15 s on 16 vCPUs (Intel Xeon).", "r²SCAN+rVV10 single point with band energies, 4 runs (18 atoms, 32 k-points): from 6 s (bands at 25 k-points) to 11 s (bands at 51 k-points) on 16 vCPUs (Intel Xeon), summing to 32 s.", "Together these used 16 vCPU-minutes."]}}